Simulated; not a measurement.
{"formula": "Pr5CuBi3", "space_group": "P6_3/mcm", "property": "orbital make-up of the electronic states", "method": {"name": "r²SCAN+rVV10, with Löwdin's projections of the states", "program": "our DFT code", "known_error": "In our tests on 61 crystals, our DFT code and VASP agreed within 0.05 eV on a centre and 1 point on a share nine times in ten, but another choice of orbitals often changes a share by 10 to 60% of itself, and typically moves a centre by 0.1 eV, or by 0.3 for an early metal's d and 0.7 for a metal's p."}, "notes": ["Our DFT code projects the states on free atoms' orbitals, made orthogonal by Löwdin's method, and our own script averages over energy, so counts and shares are approximate.", "A shell's centre is the mean energy of the middle 80% of its filled states, over all its element's atoms, and its marks are the means around their 10% and 90% points. Its count includes its share of the bonds, so a formally empty shell has one too.", "Energies are from the Fermi level, and states are counted down to −12 eV, or −17 for Pr 5d, Bi 6s and Bi 6p. A shell may have gaps between its marks, so its centre is a mean and needn't be a level. Weight in a distant band can pull a mark far out, and the centre too.", "Densities of states are of both spins, and are converged to about 5%, except beside narrow peaks and in dips. Those at the Fermi level are averaged over about 0.1 eV, so beside a steep edge they take in its tail.", "The rest of the states lies in shells that aren't named, such as most elements' outer s, or in no orbital, as between the atoms. Most metals' empty p shells aren't projected on, so their neighbours' counts and shares take in part of that weight.", "The d shell of Pr is wide enough to take in part of the neighbours' states, so its weight in the filled states and at the Fermi level can be too high.", "These states are calculated without spin–orbit coupling, which would split Bi 6p.", "The remaining notes are on the crystal's structure and ground state.", "Pr is calculated as trivalent, with its 4f electrons held in the core, so their moment and levels are left out. Its PAW file is pslibrary's, regenerated with an added f projector that was set by agreement with VASP.", "The ground state's values with spin–orbit coupling are our DFT code's without it, plus the changes that VASP finds in r²SCAN, since our DFT code can't add it with our PAW files that hold 4f electrons in the core."], "caution": "The crystal's structure or ground state is in some doubt; see the notes after the results.", "values": {"filled_shells": {"Pr 5d": {"electrons_per_atom": 2.3, "centre_eV": -1.73, "lower_mark_eV": -5.2, "upper_mark_eV": -0.2}, "Cu 3d": {"electrons_per_atom": 9.7, "centre_eV": -3.12, "lower_mark_eV": -3.4, "upper_mark_eV": -2.5}, "Bi 6s": {"electrons_per_atom": 1.6, "centre_eV": -10.94, "lower_mark_eV": -11.3, "upper_mark_eV": -10.3}, "Bi 6p": {"electrons_per_atom": 3.6, "centre_eV": -2.49, "lower_mark_eV": -3.7, "upper_mark_eV": -1.5}}, "states_at_the_fermi_level_per_eV_per_atom": 0.79, "mean_states_per_eV_per_atom_in_ranges_from_the_fermi_level": {"−1.5 to 0 eV": 0.5, "−0.3 to 0 eV": 0.94, "0 to 0.3 eV": 0.72, "0 to 1.5 eV": 0.65}, "shares_at_the_fermi_level_percent": {"Pr 5d": 86, "Bi 6p": 4, "Cu 3d": 1, "the rest": 8}, "states_at_the_fermi_level_per_eV_per_atom_of_its_element": {"Pr 5d": 1.22, "Cu 3d": 0.077, "Bi 6s": 0.01, "Bi 6p": 0.089}}, "structure": {"cell": {"a": 9.659, "c": 6.585}, "sites": [["Pr", "4d", "1/3", "2/3", 0], ["Pr", "6g", 0.2559, 0, 0.25], ["Cu", "2b", 0, 0, 0], ["Bi", "6g", 0.6165, 0, 0.25]], "relaxed_in": "r²SCAN+rVV10", "starting_structure": "a calculated one from the Materials Project"}, "ground_state": {"method": "r²SCAN+rVV10", "program": "our DFT code", "energy_above_hull_meV_per_atom": 18, "magnetic_order_without_4f_moments": "ferrimagnetic"}, "notes_on_the_results": {"notes": ["Within 1.5 eV of the Fermi level the density of states, per eV and atom and averaged over about 0.1 eV, is highest (1.27) at the lower end of that range. Within 1.5 eV of the Fermi level it is lowest (0.053) at −1.00 eV.", "The remaining notes are on the crystal's structure and ground state.", "DFT often gives a metal weak moments, outside its 4f shells, that the real one lacks, so this one's may not be real. In the real crystal, ordered 4f spins can induce such weak moments, and set their order."]}, "run_times": {"this_property": ["Our DFT code, r²SCAN+rVV10 single point with density of states (36 atoms, 75 k-points, 320-point k-mesh for the density of states, spin-polarised): 14 min on 16 vCPUs (AMD EPYC)."]}}